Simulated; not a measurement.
{"title": "On β-ZrF₄(-111), one Zr atom takes 2 PMe₃", "sort": "ligand addition", "process": "A model of a step in thermal atomic layer etching. Materials and reagents are varied systematically, so this pair needn't be a known or workable etch.", "surface": "β-ZrF₄(-111). The reacting atom is one of the top Zr atoms, chosen for its low coordination. It starts with 6 F as neighbours, of which 1 F is terminal.", "notation": "Each energy is that of its equation's right side less the left, so it's negative where energy is released. What isn't in square brackets is a gas. PMe₃ is trimethylphosphine.", "series": [{"series": "On fluorides and fluorinated surfaces, a metal atom takes 2 PMe₃", "what_changes": "the surface", "here": "β-ZrF₄(-111)"}, {"series": "On surfaces of ZrF₄, a metal atom takes 2 PMe₃", "what_changes": "the face or the site", "here": "β-ZrF₄(-111)"}, {"series": "On β-ZrF₄(-111), one Zr atom takes 2 of a neutral base", "what_changes": "the ligand", "here": "PMe₃"}, {"series": "On β-ZrF₄(-111), one Zr atom takes one PMe₃ after another", "what_changes": "their number", "here": 2}], "method": {"slab": "The slab was cut from the crystal, at r²SCAN+rVV10's lattice, as a stoichiometric and nonpolar one whose ending the learned potential PET-MAD chose. Both its sides were relaxed in r²SCAN+rVV10 before its lowest atoms were held. For this record DFT relaxed all but the 40 held atoms of the slab's 135 (Zr₂₇F₁₀₈), in a periodic cell of 12.59 by 15.35 Å at 112° (1.80 nm²) that is 30 Å high.", "dft": "Plane-wave PAW DFT in our DFT code, with a cutoff of 570 eV (around which the plane waves fade out), the Γ point alone, Gaussian smearing of 0.02 eV and a dipole correction. Each gas is one molecule in a box, at the same cutoff. Structures were converged on r²SCAN+rVV10's own forces, to 0.03 eV/Å unless a doubt says otherwise, by our optimiser, in which a learned potential only chooses the next point. Each energy is then a single point with a search for lower electronic states, magnetic ones included. The values in HSE06-D3(BJ), rev-vdW-DF2, RPBE and ωB97M-V are such single points on r²SCAN+rVV10's structures, and not those methods' own minima or saddles. RPBE has no dispersion term, so can put a state that dispersion binds, as it does a large adsorbed molecule, far too high.", "search": "Each changed surface was searched with the potential PET-MAD-S 1.6, learned from r²SCAN without spin, with D3(BJ) added, in 144 to 480 relaxations from random starts, short hot dynamics, ligands placed anew and hops of anions. Only forms in which every ligand is whole and bonded to the reacting atom, and no other metal atom has moved by over 1.6 Å, were counted. Those counts include a deeper search, from new starts and with more moves of anions, for the surface with 2 PMe₃ on its Zr atom and the surface without its Zr atom and 4 F. The vacancy was also searched without the limit on moves, which gained 0.1 eV at most. Molecules' shapes and spins were searched with the learned potential OrbMol-v2. DFT relaxed the lowest one or few of each, and its own lowest is given. A lower form may exist.", "crystal": "The bulk crystal is ZrF₄ in the space group C2/c, relaxed in r²SCAN+rVV10, with a 3×3×4 mesh of k-points."}, "known_errors": ["This sort of step hasn't been checked against measurements on surfaces.", "A search with twice the effort and another seed led DFT to a form of one of the changed surfaces over 0.1 eV lower in 11 of 46 repeated cases (by up to 1.33 eV). Those repeats were made without any deeper search. On halides, slabs with 1.5 to 2.1 times the atoms changed 12 cases' energies by 0.076 eV on average (2.1% of their mean size), and by at most 0.22. VASP, on the same structures and where it found the same total moments, changed 26 cases' energies by 0.035 eV on average (1.3% of their mean size), and by at most 0.18. A finer k-mesh changed 24 cases' energies by 0.007 eV on average (0.2% of their mean size), and by at most 0.08.", "With two or more ligands on the atom, one search alone can miss a far lower form. ", "Molecules and crystals passed our check of the changes between like cases, against measured or tabulated enthalpies, which include the vibrations that these energies lack. r²SCAN+rVV10's mean errors, with their shares of the enthalpies' mean size, were 0.17 eV (5%) for 19 sublimations of halides, 0.10 eV (9%) for 13 gaseous dimers and adducts, 0.31 eV (33%) for 9 gas reactions that each exchange two to four F for Cl (half of it from InF₃ alone) and 0.33 eV (35%) for 4 reactions that form gaseous acetylacetonates. In the first two groups its values mostly lie above the enthalpies. On r²SCAN+rVV10's structures the four shares were 4, 8, 50 and 52% in HSE06-D3(BJ); 11, 10, 39 and 46% in rev-vdW-DF2; 43, 42, 41 and 53% in RPBE; 4, 5, 35 and 24% in ωB97M-V.", "Energies are electronic ones, extrapolated to no smearing, with no zero-point, thermal or entropy terms and no spin–orbit coupling. They hold for this slab and coverage, and the slab's size wasn't varied for this case.", "These are differences between minima. No barrier was calculated, nor any decomposition of the ligands, and each gas is the one written molecule, though some would condense or form larger ones."], "values": [{"quantity": "energy to take up the last ligand", "definition": "[the surface with 1 PMe₃ on its Zr atom] + PMe₃ → [the surface with 2 PMe₃ on its Zr atom]", "eV": {"r²SCAN+rVV10": -0.68, "HSE06-D3(BJ)": -0.67, "rev-vdW-DF2": -0.46, "RPBE": 0.77, "ωB97M-V": -0.67}, "agreement": "The 4 methods with dispersion agree on the sign, and span 0.22 eV, or 32% of r²SCAN+rVV10's value. RPBE, without dispersion, has the opposite sign to r²SCAN+rVV10."}, {"quantity": "energy for the atom to leave with its ligands", "definition": "[the surface with 2 PMe₃ on its Zr atom] → [the surface without its Zr atom and 4 F] + ZrF₄(PMe₃)₂", "eV": {"r²SCAN+rVV10": 3.01, "HSE06-D3(BJ)": 2.71, "rev-vdW-DF2": 2.11, "RPBE": -0.67, "ωB97M-V": 2.99}, "agreement": "The 4 methods with dispersion agree on the sign, and span 0.90 eV, or 30% of r²SCAN+rVV10's value. RPBE, without dispersion, has the opposite sign to r²SCAN+rVV10."}, {"quantity": "energy for the atom to leave as its plain halide", "definition": "[the starting surface] → [the surface without its Zr atom and 4 F] + ZrF₄", "eV": {"r²SCAN+rVV10": 2.75, "HSE06-D3(BJ)": 2.41, "rev-vdW-DF2": 2.02, "RPBE": 0.52, "ωB97M-V": 2.74}, "agreement": "The 4 methods with dispersion agree on the sign, and span 0.73 eV, or 27% of r²SCAN+rVV10's value. RPBE, without dispersion, has the same sign as r²SCAN+rVV10."}, {"quantity": "energy of the whole removal from this site", "definition": "[the starting surface] + 2 PMe₃ → [the surface without its Zr atom and 4 F] + ZrF₄(PMe₃)₂", "eV": {"r²SCAN+rVV10": 1.08, "HSE06-D3(BJ)": 0.79, "rev-vdW-DF2": 0.61, "RPBE": -0.13, "ωB97M-V": 1.17}, "agreement": "The 4 methods with dispersion agree on the sign, and span 0.56 eV, or 52% of r²SCAN+rVV10's value. RPBE, without dispersion, has the opposite sign to r²SCAN+rVV10."}, {"quantity": "energy of the whole removal from the bulk crystal", "definition": "[one Zr atom's share of the bulk crystal] + 2 PMe₃ → ZrF₄(PMe₃)₂", "eV": {"r²SCAN+rVV10": 0.93, "HSE06-D3(BJ)": 0.66, "rev-vdW-DF2": 0.48, "RPBE": -0.28, "ωB97M-V": 1.05}, "agreement": "The 4 methods with dispersion agree on the sign, and span 0.57 eV, or 61% of r²SCAN+rVV10's value. RPBE, without dispersion, has the opposite sign to r²SCAN+rVV10."}], "notes": ["In the search for the surface with 1 PMe₃ on its Zr atom, the learned potential met a form 0.17 eV below its own lowest, in which a ligand was no longer bonded to the reacting atom, and which DFT didn't calculate. That form was passed over, so the state may be metastable.", "In the search for the surface with 2 PMe₃ on its Zr atom, the learned potential met a form 0.62 eV below its own lowest, in which a ligand was no longer bonded to the reacting atom, and which DFT didn't calculate. That form was passed over, so the state may be metastable."], "states": {"about": "All of these are r²SCAN+rVV10's, unless a key names another method. An atom's number is its place in the cell, and a bonded neighbour is any atom within about 1.3 times the sum of the covalent radii. A slab's gap and edges are those of the whole thin slab at its k-points, surface states and underside included, so they aren't the material's own. Where a molecule has no bound empty level, its LUMO is a state of its box. The dipole is the whole cell's, and is positive where its positive end is on top. Numbers differ from state to state. Positions are those of the reacting atom, its ligands and their bonded neighbours, or of the atoms around a vacancy, with the vacuum along +z.", "each": [{"state": "the starting surface", "formula": "Zr₂₇F₁₀₈", "bonded_neighbours_Å": {"Zr17": "F112 1.88, F49 1.99, F70 2.06, F61 2.09, F73 2.10, F77 2.11"}, "bonds_that_tie_it_to_the_surface_Å": {"Zr17": [1.99, 2.06, 2.09, 2.1, 2.11]}, "bader_charges_e": {"Zr17": 2.89}, "gap_eV": {"r²SCAN+rVV10": 5.53, "HSE06-D3(BJ)": 7.02}, "band_edges_from_the_vacuum_eV": {"r²SCAN+rVV10": {"highest_filled": -10.1, "lowest_empty": -4.57}, "HSE06-D3(BJ)": {"highest_filled": -11.23, "lowest_empty": -4.21}}, "dipole_e_Å": 0.5, "positions_Å": "Zr17 1.14 2.70 14.74; F49 -0.49 1.56 14.67; F61 -0.09 4.36 14.44; F70 2.49 1.14 14.52; F73 2.74 4.02 14.41; F77 0.91 2.79 12.64; F112 1.22 2.90 16.60"}, {"state": "the surface with 1 PMe₃ on its Zr atom", "formula": "Zr₂₇PC₃H₉F₁₀₈", "other_starts_relaxed_by_dft_lie_higher_by_eV": [0.02, 0.07], "bonded_neighbours_Å": {"Zr17": "F112 1.90, F49 2.06, F70 2.11, F77 2.13, F61 2.16, F73 2.17, P136 2.83"}, "bonds_that_tie_it_to_the_surface_Å": {"Zr17": [2.06, 2.11, 2.13, 2.16, 2.17]}, "ligands'_bonds_to_metal_atoms_Å": ["PMe₃: P136–Zr17 2.83"], "rise_from_its_starting_place_Å": 0.13, "bader_charges_e": {"Zr17": 2.79, "P136": 1.71, "sum over the ligands": 0.26}, "gap_eV": {"r²SCAN+rVV10": 3.38, "HSE06-D3(BJ)": 4.33}, "dipole_e_Å": 1.38}, {"state": "the surface with 2 PMe₃ on its Zr atom", "formula": "Zr₂₇P₂C₆H₁₈F₁₀₈", "other_starts_relaxed_by_dft_lie_higher_by_eV": [0.0, 0.09, 0.18], "bonded_neighbours_Å": {"Zr17": "F49 1.98, F112 2.03, F73 2.06, F77 2.09, F61 2.10, P149 2.83, P136 2.91"}, "bonds_that_tie_it_to_the_surface_Å": {"Zr17": [1.98, 2.03, 2.06, 2.09, 2.1]}, "ligands'_bonds_to_metal_atoms_Å": ["PMe₃: P136–Zr17 2.91", "PMe₃: P149–Zr17 2.83"], "rise_from_its_starting_place_Å": 0.05, "bader_charges_e": {"Zr17": 2.71, "P136": 1.63, "P149": 1.64, "sum over the ligands": 0.44}, "gap_eV": {"r²SCAN+rVV10": 3.87, "HSE06-D3(BJ)": 4.79}, "band_edges_from_the_vacuum_eV": {"r²SCAN+rVV10": {"highest_filled": -6.65, "lowest_empty": -2.78}, "HSE06-D3(BJ)": {"highest_filled": -7.2, "lowest_empty": -2.41}}, "dipole_e_Å": 2.24, "positions_Å": "Zr17 1.13 2.78 14.79; F49 -0.50 1.66 14.88; F61 -0.16 4.36 14.27; F73 2.73 4.05 14.53; F77 0.91 2.77 12.71; F112 2.35 1.23 14.28; P136 0.57 4.69 16.91; C137 0.54 6.41 16.32; C138 1.50 4.93 18.46; C139 -1.16 4.45 17.44; H140 1.56 6.75 16.14; H141 0.08 7.04 17.09; H142 -0.04 6.51 15.40; H143 2.51 5.25 18.20; H144 1.02 5.73 19.04; H145 1.55 4.04 19.07; H146 -1.81 4.48 16.56; H147 -1.31 3.48 17.91; H148 -1.45 5.24 18.13; P149 1.75 1.38 17.17; C150 2.01 -0.40 16.98; C151 3.27 1.91 18.03; C152 0.44 1.38 18.45; H153 2.81 -0.61 16.28; H154 2.26 -0.82 17.96; H155 1.10 -0.87 16.60; H156 3.31 2.99 18.15; H157 4.11 1.60 17.40; H158 3.34 1.42 19.00; H159 0.70 0.68 19.23; H160 0.29 2.36 18.89; H161 -0.50 1.06 17.98"}, {"state": "PMe₃", "formula": "PC₃H₉", "bader_charges_e": {"P1": 1.6}}, {"state": "the surface without its Zr atom and 4 F", "formula": "Zr₂₆F₁₀₄", "other_starts_relaxed_by_dft_lie_higher_by_eV": [0.15, 0.15, 0.18, 0.33], "bonded_neighbours_Å": {"F58": "Zr11 1.89", "F73": "Zr9 2.07, Zr12 2.27", "F67": "Zr14 1.88", "F107": "Zr10 1.88", "Zr11": "F58 1.89, F71 2.02, F105 2.02, F70 2.05, F44 2.08, F59 2.09", "Zr10": "F107 1.88, F55 2.07, F75 2.08, F56 2.09, F57 2.11, F52 2.13, F110 2.28", "Zr5": "F113 1.87, F95 1.99, F102 2.05, F40 2.07, F38 2.07, F94 2.14", "Zr12": "8 F at 2.07 to 2.27"}, "gap_eV": {"r²SCAN+rVV10": 5.57, "HSE06-D3(BJ)": 7.06}, "dipole_e_Å": 0.59, "positions_Å": "Zr5 -2.68 0.66 13.76; Zr10 4.08 5.87 13.94; Zr11 -1.80 5.21 13.11; Zr12 3.36 3.15 10.77; F58 -1.34 3.99 14.48; F67 3.82 1.12 14.95; F73 1.38 3.25 11.87; F107 3.25 5.22 15.50"}, {"state": "ZrF₄(PMe₃)₂", "formula": "ZrP₂C₆H₁₈F₄", "bonded_neighbours_Å": {"Zr1": "F5 1.93, F4 1.93, F2 1.96, F3 1.97, P19 2.86, P6 2.86"}, "bader_charges_e": {"Zr1": 2.69, "F2": -0.75, "F3": -0.75, "F4": -0.72, "F5": -0.72, "P6": 1.66, "P19": 1.66}, "homo_lumo_gap_eV": {"r²SCAN+rVV10": 4.85, "HSE06-D3(BJ)": 5.75}, "positions_Å": "Zr1 11.05 8.24 10.73; F2 9.75 6.78 10.61; F3 11.47 10.14 10.42; F4 11.45 8.14 12.62; F5 12.51 7.44 9.75; P6 8.77 9.69 11.65; C7 9.24 10.45 13.24; C8 7.19 8.87 12.04; C9 8.27 11.15 10.67; H10 9.49 9.67 13.95; H11 8.44 11.08 13.64; H12 10.14 11.06 13.08; H13 6.47 9.55 12.48; H14 7.38 8.04 12.73; H15 6.77 8.44 11.12; H16 7.81 10.83 9.73; H17 7.56 11.77 11.21; H18 9.16 11.72 10.43; P19 9.88 8.48 8.13; C20 10.65 7.20 7.08; C21 8.11 8.07 8.00; C22 10.05 10.00 7.14; H23 10.51 6.23 7.56; H24 11.72 7.39 7.02; H25 10.21 7.19 6.08; H26 7.79 7.96 6.96; H27 7.50 8.85 8.47; H28 7.93 7.14 8.54; H29 9.65 9.87 6.13; H30 11.10 10.26 7.08; H31 9.53 10.82 7.64"}, {"state": "ZrF₄", "formula": "ZrF₄", "bonded_neighbours_Å": {"Zr1": "F5 1.90, F3 1.90, F2 1.90, F4 1.90"}, "bader_charges_e": {"Zr1": 2.75, "F5": -0.69}}]}, "run_times": ["r²SCAN+rVV10 relaxation in our DFT code, with the learned potential PET-MAD choosing the steps, 18 runs (130 to 161 atoms): 48 to 426 s each on 16 vCPUs (AMD EPYC, Intel Xeon).", "r²SCAN+rVV10 single point in our DFT code, with a search for lower electronic states, 18 runs (130 to 161 atoms): 89 to 557 s each on 16 vCPUs (AMD EPYC, Intel Xeon, Intel Xeon 6975P-C).", "search for low forms with the learned potential PET-MAD and D3(BJ), 7 runs (130 to 161 atoms): 2,089 to 4,298 s each on 16 vCPUs (AMD EPYC, Intel Xeon).", "search for low forms with the learned potential PET-MAD and D3(BJ) (135 atoms): 2,997 s on 32 vCPUs (AMD EPYC).", "rev-vdW-DF2 single point in our DFT code, with a search for lower electronic states, 5 runs (130 to 161 atoms): 48 to 197 s each on 16 vCPUs (AMD EPYC, Intel Xeon).", "RPBE single point in our DFT code, with a search for lower electronic states, 5 runs (130 to 161 atoms): 39 to 132 s each on 16 vCPUs (AMD EPYC, Intel Xeon, Intel Xeon 6975P-C).", "HSE06-D3(BJ) single point in our DFT code, with a search for lower electronic states, 3 runs (130 to 135 atoms): 20 to 23 s each on one H200.", "ωB97M-V single point in our DFT code, with a search for lower electronic states, 3 runs (135 to 161 atoms): 58 to 92 s each on one H100.", "HSE06-D3(BJ) single point in our DFT code, with a search for lower electronic states (148 atoms): 753 s on 16 vCPUs (AMD EPYC).", "a run of our DFT code that needed more memory (148 atoms): 1,704 s on 16 vCPUs (Intel Xeon).", "HSE06-D3(BJ) single point in our DFT code, with a search for lower electronic states (161 atoms): 25 s on one H100.", "search for a molecule's low forms with the learned potential OrbMol-v2, 3 runs (5 to 31 atoms): 13 to 133 s each on 8 vCPUs (AMD EPYC, Intel Xeon).", "r²SCAN+rVV10 relaxation of a molecule in our DFT code, with the learned potential OrbMol-v2 choosing the steps, 3 runs (5 to 31 atoms): 17 to 100 s each on 16 vCPUs (AMD EPYC, Intel Xeon).", "r²SCAN+rVV10 single point of a molecule in our DFT code, with a search for lower electronic states, 2 runs (5 to 13 atoms): 38 to 44 s each on 8 vCPUs (AMD EPYC).", "rev-vdW-DF2 single point of a molecule in our DFT code, with a search for lower electronic states, 2 runs (5 to 13 atoms): 20 to 22 s each on 8 vCPUs (AMD EPYC).", "RPBE single point of a molecule in our DFT code, with a search for lower electronic states, 2 runs (5 to 13 atoms): 12 to 13 s each on 8 vCPUs (AMD EPYC).", "HSE06-D3(BJ) single point of a molecule in our DFT code, with a search for lower electronic states (13 atoms): 32 s on 8 vCPUs (AMD EPYC).", "ωB97M-V single point of a molecule in our DFT code, with a search for lower electronic states (13 atoms): 83 s on 8 vCPUs (AMD EPYC).", "ωB97M-V single point in our DFT code, with a search for lower electronic states, 2 runs (130 atoms): 57 to 63 s each on one H200.", "r²SCAN+rVV10 single point of a molecule in our DFT code, with a search for lower electronic states (31 atoms): 91 s on 16 vCPUs (Intel Xeon).", "rev-vdW-DF2 single point of a molecule in our DFT code, with a search for lower electronic states (31 atoms): 72 s on 16 vCPUs (AMD EPYC 9755).", "RPBE single point of a molecule in our DFT code, with a search for lower electronic states (31 atoms): 20 s on 16 vCPUs (AMD EPYC).", "HSE06-D3(BJ) single point of a molecule in our DFT code, with a search for lower electronic states (31 atoms): 132 s on 16 vCPUs (AMD EPYC).", "ωB97M-V single point of a molecule in our DFT code, with a search for lower electronic states (31 atoms): 837 s on 16 vCPUs (Intel Xeon).", "HSE06-D3(BJ) single point of a molecule in our DFT code, with a search for lower electronic states (5 atoms): 12 s on one H200.", "ωB97M-V single point of a molecule in our DFT code, with a search for lower electronic states (5 atoms): 14 s on one H200.", "r²SCAN+rVV10 single point of the bulk crystal in our DFT code, with a search for lower electronic states (30 atoms): 18 s on 16 vCPUs (AMD EPYC).", "rev-vdW-DF2 single point of the bulk crystal in our DFT code, with a search for lower electronic states (30 atoms): 11 s on 16 vCPUs (AMD EPYC).", "RPBE single point of the bulk crystal in our DFT code, with a search for lower electronic states (30 atoms): 10 s on 16 vCPUs (AMD EPYC).", "HSE06-D3(BJ) single point of the bulk crystal in our DFT code, with a search for lower electronic states (30 atoms): 23 s on one H200.", "ωB97M-V single point of the bulk crystal in our DFT code, with a search for lower electronic states (30 atoms): 36 s on one H200."]}